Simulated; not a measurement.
{"formula": "SmPO4", "space_group": "P2_1/c", "property": "relaxed structure and ground state", "method": {"name": "PBE0", "program": "our DFT code", "in_general": "The crystal is relaxed with density functional theory in our DFT code, a plane-wave PAW code, using PBE0, a hybrid functional with a quarter of exact exchange, with spin. DFT starts from a learned potential's guess (PET-MAD or PET-OMat) where that lies near the starting structure, and from the starting structure too where the guess goes far. A few collinear magnetic orders are tried wherever a moment survives, and the relaxation keeps the starting symmetry unless such an order lowers it. All this is at 0 K, for perfectly ordered crystals, without zero-point energy, spin–orbit coupling, a Hubbard U or long-range dispersion forces. Here r²SCAN relaxes each crystal first and searches its magnetic orders. PBE0 then relaxes it again on a coarser k-mesh, and its energy is corrected to the usual mesh by the change that r²SCAN shows between the two. In HSE06, where we tested it, that leaves an error of about 2 meV per atom in an insulator, and up to 20 in a metal. Where both functionals give a crystal no moments and a gap of over 0.15 eV, and r²SCAN shows that the coarser mesh displaces its structure, that is corrected in the same way.", "caveats": ["Holding 4f in the core can leave false steps in formation energy against La and Lu, which keep it in the valence. We haven't measured them in PBE0. A frozen 4f shell overstates the lanthanides' contraction. In our r²SCAN tests against measured cells, insulators' volumes were typically 2% too large with Pr or Nd and 1 to 2% too small with Dy to Tm, against 0.5% too large with Y, La or Lu.", "Our PAW files hold the 4f electrons of Sm in the core, as those of a trivalent ion, so its 4f moments and levels are left out unless a method treats that shell by name."]}, "notes": ["Sm is calculated as trivalent, with its 4f electrons held in the core, so their moment and levels are left out. Its PAW file is pslibrary's, regenerated by Quantum ESPRESSO 7.5's atomic code with an added f projector that was set by agreement with VASP.", "Holding 4f in the core can leave false steps in formation energy against La and Lu, which keep it in the valence. We haven't measured them in PBE0. A frozen 4f shell overstates the lanthanides' contraction. In our r²SCAN tests against measured cells, insulators' volumes were typically 2% too large with Pr or Nd and 1 to 2% too small with Dy to Tm, against 0.5% too large with Y, La or Lu."], "values": {"volume_Å3_per_atom": 11.91, "density_g_per_cm3": 5.7, "band_gap_eV": 8.36, "least_direct_gap_eV": 8.41, "magnetic_order_without_4f_moments": "none"}, "structure": {"cell": {"a": 6.352, "b": 6.905, "c": 8.044, "beta": 125.88}, "sites": [["Sm", "4e", 0.1878, 0.1551, 0.2837], ["P", "4e", 0.3089, 0.6606, 0.1974], ["O", "4e", 0.1182, 0.6668, 0.6172], ["O", "4e", 0.1854, 0.5032, 0.2492], ["O", "4e", 0.3406, 0.6006, 0.0293], ["O", "4e", 0.4128, 0.2099, 0.123]], "relaxed_in": "PBE0", "starting_structure": "a measured one from the Crystallography Open Database", "before_relaxation": {"space_group": "P2_1/c", "cell": {"a": 6.365, "b": 6.888, "c": 8.049, "beta": 126.3}, "sites": [["Sm", "4e", 0.1834, 0.1564, 0.2815], ["P", "4e", 0.3096, 0.6618, 0.1966], ["O", "4e", 0.1186, 0.6659, 0.6178], ["O", "4e", 0.1906, 0.502, 0.2501], ["O", "4e", 0.3354, 0.6025, 0.0252], ["O", "4e", 0.4104, 0.2125, 0.1217]]}}, "measured": ["Measured at an unlisted temperature: a = 6.365 Å, b = 6.888 Å, c = 8.049 Å and β = 126.30° (Ni et al., American Mineralogist 80, 21, 1995; COD 9001651). The relaxed volume is 0.5% larger. In the measured cell, the relaxed fractional coordinates put every atom within 0.04 Å of its measured place."], "notes_on_the_results": {"notes": ["Relaxed SmPO₄: space group P2_1/c, 24 atoms in the primitive cell, 11.91 Å³ per atom, 5.70 g/cm³", "Neighbours: Sm has 9 O at 2.39 to 2.78 Å [1 more O at 3.25 Å]. P has 4 O (2 at 1.53, 1 at 1.54 and 1 at 1.55 Å). O1 has 1 P at 1.55 Å and 3 Sm (1 at 2.50, 1 at 2.61 and 1 at 2.78 Å). O2 has 1 P at 1.53 Å and 2 Sm at 2.42 and 2.46 Å. O3 has 1 P at 1.54 Å and 2 Sm at 2.39 and 2.47 Å. O4 has 1 P at 1.53 Å and 2 Sm at 2.41 and 2.45 Å. The shortest Sm–P distance is 3.11 Å.", "Formation energy: −3.164 eV per atom, from rhombohedral Sm (space group R-3m), black P (space group Cmce; measured enthalpies start from red P or else from white P, which lies higher) and O₂ molecules.", "Magnetism: no moments. Sm's 4f moment is left out, since its 4f electrons are held in the core.", "r²SCAN had relaxed the crystal to 11.88 Å³ per atom.", "Band gap (PBE0): 8.36 eV, indirect, from the zone-boundary point k = (0.5, 0, 0) to Γ. The least direct gap is 8.41 eV, at Γ. On this structure r²SCAN's gap is 6.43 eV, and its least direct gap is 6.47 eV. Here k is in the reciprocal axes of the conventional cell."]}, "run_times": {"this_calculation": ["The learned potential PET-OMat, first guess at the structure, which DFT may not use (24 atoms): 10 s on 4 vCPUs (AMD EPYC).", "Our DFT code, r²SCAN single point, 2 runs (24 atoms): 6 s (12 k-points) and 18 s (36 k-points, spin-polarised) on 4 vCPUs (AMD EPYC).", "Our DFT code, r²SCAN single point, 2 runs (24 atoms, 144 k-points): 7 to 14 s each on 16 vCPUs.", "Our DFT code, r²SCAN relaxation (24 atoms, 36 k-points, 5 steps): 20 s on 16 vCPUs (Intel Xeon).", "Our DFT code, PBE0 relaxation (24 atoms, 12 k-points, 6 steps): 5.0 min on 16 vCPUs (Intel Xeon).", "Our DFT code, r²SCAN single point with band energies (24 atoms, 36 k-points, bands at 98 k-points): 7 s on 16 vCPUs (AMD EPYC).", "Our DFT code, r²SCAN single point with band energies (24 atoms, 36 k-points, bands at 10 k-points): 9 s on 4 vCPUs (AMD EPYC).", "Our DFT code, PBE0 single point with band energies (24 atoms, 3×3×3 k-mesh, bands at 3 k-points): 62 s on 16 vCPUs (AMD EPYC).", "Together these used 1.9 vCPU-hours."]}}